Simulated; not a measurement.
{"formula": "Ti3WIr2", "space_group": "Cmmm", "property": "surface energy and work function", "of": {"face": "(1 1 0)", "termination": "half a plane of Ti, with Ir at 0.70 Å, Ti at 1.40 Å and W at 2.09 Å beneath it as cut"}, "method": {"name": "r²SCAN on a slab", "program": "dft", "known_error": "In our r²SCAN tests, work functions were 0.2 eV too low on average and up to 0.7 (37 faces of 16 crystals), and five elements' mean surface energies within 21% of measurement; compounds' are untested."}, "notes": ["The surface stress is rough: in our test on one face of a metal, it went from 0.8 to 1.9 N/m with the mesh and the thickness.", "The cut leaves half of one plane on each side, and a face that ends in a whole plane can have very different values.", "The cut breaks 27.8 Ti–Ir (2.70 to 2.71 Å), 13.9 Ti–Ti (3.09 to 3.15 Å), 9.3 Ti–W (2.69 Å), 9.3 W–Ir (3.13 Å) and 4.6 Ir–Ir (3.08 Å) bonds per nm², for the two new faces together.", "The slab is bare and stoichiometric. A learned potential (PET-OMat) chose its cut and starting positions, from which r²SCAN relaxed it. A reconstruction may have been missed, and no other thickness was tried.", "The values leave out spin–orbit coupling."], "values": {"surface_energy_J_per_m2": 2.99, "work_function_eV": 4.0, "tensile_surface_stress_averaged_over_directions_N_per_m": 2.6, "outer_atoms_move_out_from_slab_middle_A": {"Ti": -0.1}}, "structure": {"cell": {"a": 4.403, "b": 13.183, "c": 3.109}, "sites": [["Ti", "2a", 0, 0, 0], ["Ti", "4i", 0, 0.3357, 0], ["W", "2c", 0.5, 0, 0.5], ["Ir", "4j", 0, 0.1683, 0.5]], "relaxed_in": "r²SCAN", "starting_structure": "a guess, made by putting other elements into another crystal's structure, and relaxing or resizing it with learned potentials", "slab": {"atoms": 48, "thickness_A": 16.7, "surface_cell": {"a": 3.11, "b": 13.9, "gamma": 90.0}}}, "ground_state": {"method": "r²SCAN", "program": "dft", "energy_above_hull_meV_per_atom": 0, "magnetic_order": "none"}, "notes_on_the_results": {"notes": ["Another cut of this face gives 2.93 J/m², as the mean of its two sides.", "Another cut of this face gives 2.9 J/m², as the mean of its two sides."]}, "run_times": {"this_property": ["The learned potential PET-OMat, first guess at the structure, which DFT may not use (6 atoms): 8 s on 4 vCPUs (AMD EPYC).", "The learned potential PET-OMat, screening and relaxations of candidate slabs, 3 runs (at most 112 atoms): from 29 s (1 face) to 4.2 min (13 faces) on 16 vCPUs (AMD EPYC), summing to 6.5 min.", "r²SCAN relaxation in a fixed cell, 7 runs (cell with vacuum): from 10 s (12 atoms, 108 k-points, 6 steps) to 3.1 min (30 atoms, 48 k-points, 6 steps) on 16 vCPUs, summing to 10 min.", "r²SCAN single point (12 atoms, 234 k-points, cell with vacuum): 59 s on 4 vCPUs (Intel Xeon).", "r²SCAN single point, 12 runs: from 9 s (6 atoms, 2,268 k-points) to 2.7 min (60 atoms, 54 k-points, cell with vacuum) on 16 vCPUs, summing to 13 min.", "Together these used 8.0 vCPU-hours.", "These runs were for 7 cuts of its faces together."]}}